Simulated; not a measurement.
{"material": "amorphous In₃₈Zn₃₆Ga₂₆ oxide", "family": "amorphous oxide semiconductors", "design": {"base": "In", "second": "Zn", "second_percent": 36, "third": "Ga", "third_percent": 26, "fourth": null, "fourth_percent": 0}, "nominal_atomic_percent": {"Ga": 11.21, "In": 16.38, "O": 56.9, "Zn": 15.52}, "method": "One cell of this glass, which learned potentials quenched from the melt and DFT then relaxed. One cell's values scatter about the glass's. Springs kept the hot anions from pairing. So fast a quench leaves more disorder than a real glass has, and the composition may really crystallise or unmix. VASP then calculated the cells in r²SCAN+rVV10 at one k-point, without spin. A cell counts as relaxed if no force is over 0.15 eV/Å. A learned potential proposes how the ions follow a strain or a field, and directions in which it slides are pinned. That can leave one cell's modulus a fifth too high. The moduli are Voigt's averages, an upper bound. Neighbours are counted within 1.32 times the cation's usual distance to its three nearest anions, and their means are over the cations. The mean bond length averages each kind of bond's median. The formation energy is from the elements' crystals and molecules, whose runs had their own cutoff and k-meshes, with no correction. The electrons' responses are plain r²SCAN's. ε∞ is from our DFT code, by perturbation theory on a 3×3×3 mesh, with the cells as VASP had relaxed them. The ions' part of κ is VASP's, with Born charges from a finite field at one k-point. The spectrum is VASP's, of independent electrons on a 3×3×3 mesh, with the empty bands raised by HSE06's shift. Tauc's line is fitted where α is 30,000 to 200,000 per cm, and no gap is given where it ends well below the cells' lowest transitions. The index is at 633 nm, from our DFT code's ε∞, with that spectrum's dispersion.", "check_against_measurements": {"summary": "Against measurements on dense films and bulk glasses of oxides and oxynitrides, this method's mean error, and its root-mean-square error in a change, were: density 1% low and 5% (45 cases); Young's modulus 18% low and 21% (29 cases); index 1% high and 3% (34 cases); dielectric constant κ 3% low and 37% (76 cases); Tauc gap 13% low and 23% (31 cases, and 1 with no value). Over amorphous materials of all sorts, they were 1% high and 2% for 50 bond lengths, and 1% high and 13% for 53 coordination numbers. No formation energy or thermal conductivity was compared. Those cases had ε∞ from VASP's finite field at one k-point, so the index and κ with our DFT code's ε∞ haven't been compared with measurements.", "properties": {"density": {"bar": "met", "least_change_taken_as_resolved": "12%"}, "Young's modulus": {"bar": "missed, with an error in a change of 21% (23% among films), against a bar of 11% and 64% for predicting no change", "least_change_taken_as_resolved": "26%"}, "refractive index": {"bar": "missed, with an error in a change of 4.1% among films, against a bar of 3.5% and 19% for predicting no change", "least_change_taken_as_resolved": "7%"}, "dielectric constant κ": {"bar": "missed, with an error in a change of 37% (45% among films), against a bar of 15% and 90% for predicting no change", "least_change_taken_as_resolved": "57%"}, "mean bond length": {"bar": "missed, with an error in a change of 2.7% among films, against a bar of 2% and 22% for predicting no change", "least_change_taken_as_resolved": "4%"}, "mean coordination number": {"bar": "missed, with an error in a change of 13% (15% among films), against a bar of 10% and 69% for predicting no change", "least_change_taken_as_resolved": "17%"}}}, "atoms_in_the_cell": {"Ga": 12, "In": 16, "O": 57, "Zn": 15}, "density_g_per_cm3": 6.034, "youngs_modulus_gpa": 94.796, "mean_coordination": 4.837, "mean_bond_length_angstrom": 2.044, "formation_energy_ev_per_atom": -1.774, "static_dielectric_constant": 14.299, "refractive_index": 2.102, "bulk_modulus_gpa": 95.195, "shear_modulus_gpa": 35.53, "electronic_dielectric_constant": 4.172, "hse06_gap_between_levels_at_gamma_ev": 2.371, "failures": [], "structure_from_the_learned_potential": {"cubic_cell_side_angstrom": 10.851, "positions_angstrom": {"Ga": [[1.719, 3.939, 9.572], [2.897, 10.568, 4.328], [6.359, 7.929, 1.06], [6.716, 8.479, 7.067], [1.696, 5.757, 3.905], [0.188, 6.743, 0.485], [10.066, 1.696, 10.291], [3.105, 2.615, 3.561], [1.151, 1.504, 7.814], [3.964, 7.333, 8.116], [4.626, 4.108, 8.841], [6.878, 8.639, 3.99]], "In": [[7.897, 1.872, 7.558], [5.624, 0.444, 2.107], [3.072, 8.802, 1.875], [0.843, 0.593, 1.663], [0.01, 1.502, 4.685], [9.122, 6.47, 2.654], [8.554, 2.057, 2.521], [8.788, 9.82, 1.193], [10.657, 9.161, 3.897], [6.821, 1.883, 10.372], [3.383, 6.128, 0.313], [9.909, 9.937, 6.836], [7.564, 5.008, 0.091], [9.942, 4.272, 5.742], [1.068, 9.326, 9.933], [0.722, 6.708, 7.506]], "O": [[8.747, 2.519, 9.414], [9.624, 5.468, 0.734], [5.811, 4.377, 4.115], [7.093, 6.754, 6.498], [10.367, 10.735, 10.808], [6.271, 3.718, 9.512], [2.91, 7.112, 3.432], [1.008, 5.479, 5.579], [9.717, 5.744, 7.268], [3.232, 1.414, 4.993], [3.375, 3.106, 9.808], [6.876, 1.34, 3.543], [4.34, 2.184, 2.287], [1.617, 9.845, 3.014], [8.886, 0.726, 6.061], [1.761, 4.982, 8.104], [8.764, 5.618, 4.492], [1.433, 5.043, 0.181], [7.88, 3.761, 6.618], [7.44, 8.823, 10.637], [0.4, 2.526, 6.507], [2.256, 8.206, 8.361], [4.218, 5.899, 9.273], [8.41, 8.825, 7.746], [6.045, 1.639, 6.406], [7.025, 0.488, 8.807], [6.513, 9.526, 5.541], [7.553, 6.253, 9.369], [0.644, 10.547, 5.358], [7.226, 6.452, 1.671], [3.73, 6.578, 6.48], [8.718, 8.256, 4.118], [10.12, 8.164, 1.716], [5.649, 7.268, 4.039], [6.828, 9.327, 2.291], [3.298, 9.438, 5.683], [7.737, 0.75, 1.025], [10.611, 7.632, 9.65], [5.314, 8.626, 8.262], [4.22, 10.077, 3.066], [4.352, 3.683, 7.04], [10.734, 8.134, 6.03], [4.584, 7.961, 0.671], [0.782, 2.314, 9.453], [1.855, 7.693, 0.51], [7.291, 3.348, 1.29], [9.892, 0.096, 2.863], [2.282, 10.638, 0.268], [1.427, 2.009, 3.067], [0.556, 10.556, 8.161], [2.912, 0.845, 7.994], [5.148, 0.477, 10.822], [0.403, 5.722, 2.639], [10.342, 2.377, 1.153], [2.99, 4.384, 4.126], [4.608, 5.1, 1.523], [9.693, 3.026, 4.011]], "Zn": [[6.833, 5.821, 4.811], [4.472, 5.729, 3.32], [7.816, 5.297, 7.791], [6.013, 3.423, 5.723], [7.055, 0.495, 5.204], [5.637, 3.603, 2.271], [2.845, 4.795, 6.372], [8.658, 7.8, 9.393], [6.05, 9.919, 9.616], [0.129, 4.125, 1.554], [4.003, 7.808, 5.032], [4.161, 1.628, 6.734], [9.044, 7.107, 5.88], [3.426, 1.137, 10.128], [2.324, 9.852, 7.213]]}}, "structure_relaxed_by_dft": {"cubic_cell_side_angstrom": 10.791, "positions_angstrom": {"Ga": [[1.718, 3.91, 9.553], [2.873, 10.517, 4.328], [6.334, 7.877, 1.025], [6.634, 8.424, 7.016], [1.682, 5.769, 3.899], [0.197, 6.671, 0.494], [10.001, 1.666, 10.238], [3.088, 2.625, 3.534], [1.148, 1.5, 7.783], [3.919, 7.294, 8.059], [4.61, 4.084, 8.769], [6.828, 8.588, 3.949]], "In": [[7.867, 1.872, 7.507], [5.591, 0.44, 2.088], [3.063, 8.806, 1.823], [0.842, 0.607, 1.665], [10.785, 1.499, 4.666], [9.074, 6.435, 2.657], [8.507, 2.055, 2.517], [8.751, 9.752, 1.203], [10.626, 9.092, 3.89], [6.802, 1.866, 10.302], [3.371, 6.106, 0.308], [9.859, 9.885, 6.788], [7.534, 4.976, 0.088], [9.871, 4.267, 5.733], [1.062, 9.26, 9.888], [0.702, 6.668, 7.49]], "O": [[8.725, 2.542, 9.344], [9.565, 5.401, 0.733], [5.771, 4.319, 4.067], [6.97, 6.682, 6.472], [10.329, 10.65, 10.773], [6.279, 3.682, 9.384], [2.886, 7.114, 3.383], [0.975, 5.452, 5.563], [9.628, 5.734, 7.272], [3.222, 1.435, 4.969], [3.384, 3.089, 9.779], [6.81, 1.373, 3.521], [4.28, 2.153, 2.225], [1.61, 9.81, 2.996], [8.865, 0.73, 5.99], [1.743, 4.948, 8.077], [8.72, 5.61, 4.495], [1.437, 5.008, 0.228], [7.825, 3.743, 6.554], [7.437, 8.77, 10.563], [0.396, 2.54, 6.481], [2.214, 8.16, 8.314], [4.208, 5.869, 9.214], [8.377, 8.707, 7.624], [6.021, 1.6, 6.396], [7.092, 0.439, 8.768], [6.437, 9.476, 5.498], [7.433, 6.24, 9.33], [0.728, 10.515, 5.361], [7.193, 6.412, 1.678], [3.668, 6.536, 6.42], [8.667, 8.236, 4.119], [10.08, 8.12, 1.732], [5.614, 7.209, 3.994], [6.79, 9.293, 2.255], [3.338, 9.407, 5.683], [7.735, 0.749, 1.011], [10.551, 7.564, 9.59], [5.249, 8.607, 8.221], [4.216, 10.017, 3.073], [4.316, 3.644, 6.977], [10.702, 8.095, 5.968], [4.562, 7.944, 0.624], [0.804, 2.278, 9.445], [1.846, 7.66, 0.498], [7.249, 3.313, 1.259], [9.843, 0.107, 2.905], [2.296, 10.563, 0.295], [1.394, 2.063, 3.039], [0.518, 10.505, 8.146], [2.899, 0.819, 7.979], [5.143, 0.468, 10.747], [0.388, 5.712, 2.632], [10.275, 2.348, 1.159], [2.978, 4.394, 4.098], [4.623, 5.083, 1.484], [9.64, 3.049, 3.978]], "Zn": [[6.792, 5.756, 4.771], [4.449, 5.707, 3.283], [7.711, 5.253, 7.764], [5.954, 3.371, 5.673], [7.015, 0.482, 5.158], [5.597, 3.56, 2.233], [2.801, 4.738, 6.323], [8.616, 7.73, 9.314], [6.024, 9.854, 9.558], [0.145, 4.065, 1.619], [3.988, 7.777, 4.989], [4.141, 1.584, 6.714], [8.95, 7.107, 5.897], [3.412, 1.126, 10.083], [2.269, 9.795, 7.154]]}}, "run_times": ["r²SCAN response to a field in our DFT code, 4 runs (100 to 102 atoms): 27 to 29 s each on one H100."]}